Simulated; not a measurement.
{"formula": "Cs3Rb(TeO3)2", "space_group": "P-3m1", "property": "spin–orbit splittings at the band edges", "method": {"name": "r²SCAN with spin–orbit coupling", "program": "dft", "known_error": "In our tests on 11 semiconductors with no atom heavier than tellurium, r²SCAN's split-off energies were typically 5% under the measured ones (in Carrier and Wei, arXiv:cond-mat/0403409), while its gaps are usually too narrow, and its spin splittings have had only one test against measurement (Sakano et al., arXiv:1205.3005)."}, "notes": ["The bands, and so the gap, were made self-consistent with spin–orbit coupling, with no atom moved.", "The crystal has an inversion, which with time reversal keeps every level twofold, so no band's spins are split.", "The remaining notes are on the crystal's structure and ground state.", "The gap in r²SCAN+rVV10 is typically 20 to 30% too narrow, by our tests."], "structure": {"cell": {"a": 6.611, "c": 7.858}, "sites": [["Cs", "1a", 0, 0, 0], ["Cs", "2d", "1/3", "2/3", 0.3598], ["Rb", "1b", 0, 0, 0.5], ["Te", "2d", "1/3", "2/3", 0.8308], ["O", "6i", 0.1892, 0.8108, 0.7227]], "relaxed_in": "r²SCAN+rVV10", "starting_structure": "a calculated one from the Alexandria database"}, "values": {"r²SCAN_gap_without_the_coupling_eV": 3.84, "r²SCAN_gap_with_the_coupling_eV": 3.83, "valence_top_at": "L", "conduction_bottom_at": "K", "valence_spin_splitting_meV": 0, "valence_spin_splitting_coefficient_α_eV_Å": 0, "conduction_spin_splitting_meV": 0, "conduction_spin_splitting_coefficient_α_eV_Å": 0}, "ground_state": {"method": "r²SCAN+rVV10", "program": "dft", "energy_above_hull_meV_per_atom": 0, "magnetic_order": "none"}, "notes_on_the_results": {"notes": ["Without the coupling, neither edge is a threefold level that lies clear of the other bands, so no split-off energy is given."]}, "run_times": {"this_property": ["r²SCAN single point, 2 runs (12 atoms): 8 s (36 k-points) and 14 s (144 k-points) on 4 vCPUs (Intel Xeon).", "r²SCAN single point with band energies, 6 runs (12 atoms, 36 k-points): from 9 s (bands at 7 k-points) to 24 s (bands at 55 k-points) on 4 vCPUs (Intel Xeon), summing to 82 s.", "r²SCAN+SOC single point with band energies (12 atoms, 36 k-points, with a search for the band edges over many further k-points): 22 s on 16 vCPUs (Intel Xeon).", "Together these used 13 vCPU-minutes."]}}